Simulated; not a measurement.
{"formula": "La2MgPd4As3", "space_group": "P-4m2", "property": "plasma frequency and Fermi velocity", "method": {"name": "r²SCAN", "program": "The DFT code and BoltzTraP2 26.3.1", "known_error": "In our tests on 28 metals, its plasma frequencies missed the measured ones by 13% in the median and were mostly too high, most of all in the magnets Fe and FeSn, at 1.7 and 2.6 times the measured."}, "notes": ["BoltzTraP2 interpolated the bands from 252 irreducible k-points. The sums over the Fermi surface are at 300 K, without spin–orbit coupling. The plasma frequency is Drude's, unscreened. All electrons are taken to have one mean free path λ, which isn't calculated. Correlations that make electrons heavier are left out."], "structure": {"cell": {"a": 4.269, "c": 10.867}, "sites": [["La", "2g", 0, 0.5, 0.269], ["Mg", "1a", 0, 0, 0], ["Pd", "1c", 0.5, 0.5, 0.5], ["Pd", "1d", 0, 0, 0.5], ["Pd", "2g", 0, 0.5, 0.8613], ["As", "1b", 0.5, 0.5, 0], ["As", "2g", 0, 0.5, 0.6344]], "relaxed_in": "r²SCAN", "starting_structure": "a calculated one from the Alexandria database"}, "values": {"plasma_frequency_eV": 2.95, "rms_fermi_velocity_1e5_m_per_s": 3.8, "resistivity_times_mean_free_path_1e-16_ohm_m2": 23.1, "lowest_plasma_frequency_eV": 2.48, "highest_plasma_frequency_eV": 3.16, "resistivity_times_mean_free_path_along_best_axis_1e-16_ohm_m2": 20.0, "resistivity_times_mean_free_path_along_worst_axis_1e-16_ohm_m2": 33.5}, "ground_state": {"method": "r²SCAN", "program": "dft", "energy_above_hull_meV_per_atom": 76, "magnetic_order": "none"}, "notes_on_the_results": {"notes": ["The plasma frequency is 3.16 eV in the ab plane and 2.48 along c, with a root mean square of 2.95. On their own k-mesh, these sums have 0.46 states per eV and atom at the Fermi level.", "The resistivity times λ is 20.0 × 10⁻¹⁶ Ω m² in the ab plane and 33.5 along c, with a harmonic mean of 23.1."]}, "run_times": {"this_property": ["r²SCAN single point with band energies (10 atoms, 256 k-points, bands at 50 k-points): 29 s on 4 vCPUs (AMD EPYC).", "r²SCAN single point with band energies, 4 runs (10 atoms, 256 k-points): from 14 s (bands at 112 k-points) to 39 s (bands at 320 k-points) on 16 vCPUs, summing to 1.8 min.", "BoltzTraP2, band interpolation and Boltzmann transport, 3 runs (10 atoms): from 4 s (5 bands, 50 irreducible k-points) to 4 s (6 bands, 252 irreducible k-points) on 4 vCPUs (AMD EPYC), summing to 12 s.", "Together these used 31 vCPU-minutes."]}}